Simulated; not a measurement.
{"formula": "SrCr(PO4)2", "space_group": "C2/m", "property": "refractive index and optical absorption", "method": {"name": "r²SCAN+U by independent particles, moved to HSE06's gap, without excitons, local fields, phonons or spin–orbit coupling", "program": "dft", "known_error": "We have no test on magnets, and in our tests on 54 other crystals with direct gaps over 1.2 eV, it missed the refractive index measured below the gap by 3% on average."}, "notes": ["HSE06 can hold up moments and open a false gap in a compound that is really a metal, as many with one d electron or a mixed valence are.", "The onsets share the error of HSE06's gap. In our tests on 44 magnetic insulators of 3d metals, HSE06 missed the measured gap, mostly an edge of absorption, by 0.7 eV on average, and was usually too wide.", "Coordinates of k are in the reciprocal axes of the conventional cell.", "The remaining notes are on the crystal's structure and ground state.", "r²SCAN+U can choose the wrong magnetic order, or give one to a crystal that really has none."], "caution": "Some of these results are doubtful; see the notes after them.", "values": {"refractive_index_at_long_wavelengths": 2.0, "electronic_permittivity": 3.99, "refractive_index_at_589_nm": 2.01, "refractive_index_at_589_nm_by_polarisation": {"at 35° from a": 1.78, "at 40° from c": 2.11, "along b": 2.17}, "birefringence_at_long_wavelengths": 0.44, "birefringence_at_589_nm": 0.391, "abbe_number": null, "onset_of_direct_absorption_at_1_per_μm_eV": 1.91, "onset_above_band_gap_eV": 0.04, "onset_of_direct_absorption_at_10_per_μm_eV": 1.94, "direct_absorption_at_589_nm_per_μm": 7.1, "efficiency_of_an_ideal_solar_cell_0.5_μm_thick_by_direct_absorption_percent": 24.1}, "structure": {"cell": {"a": 7.847, "b": 5.166, "c": 7.358, "beta": 94.75}, "sites": [["Sr", "2a", 0, 0, 0], ["Cr", "2c", 0, 0, 0.5], ["P", "4i", 0.3713, 0, 0.7123], ["O", "4i", 0.2327, 0, 0.5494], ["O", "4i", 0.3074, 0, 0.9], ["O", "8j", 0.0192, 0.2544, 0.3086]], "relaxed_in": "r²SCAN+U (U = 1 eV on Cr)", "starting_structure": "a calculated one from the Open Quantum Materials Database"}, "ground_state": {"method": "r²SCAN+U", "program": "dft", "energy_above_hull_meV_per_atom": 11, "magnetic_order": "ferromagnetic", "kind_of_order_is_decided_in_this_method": false}, "notes_on_the_results": {"notes": ["Every transition is moved up by 1.52 eV, which makes the least direct gap 1.91 eV, as in HSE06. The band gap in HSE06 is 1.88 eV, and without phonons nothing is absorbed between the two.", "The transition across r²SCAN+U's least direct gap, at a point near k = (0, 0.25, 0.5), is weak: its Kane energy 2|p|²/m is 0.10 eV, as a mean over polarisations. No transition at that point up to 3.0 eV higher has a mean Kane energy of 1 eV. But absorption is strong just above that gap, so the transition across the least direct gap doesn't describe the edge.", "Some polarisation reaches 1 per μm at 1.91 eV, and at 2.20 eV all of them do, a spread of 0.29 eV. The first polarisation lies along a and the last at 15° from c, 81° apart.", "Up to 9 eV, the mean ε₂, smoothed, has 5 peaks, of which the lowest in energy and the most prominent are 1.9 at 2.0 eV, 2.8 at 3.0 eV, 2.3 at 6.0 eV and 2.4 at 7.1 eV.", "Light of 589 nm lies above the direct gap, so the index there is the real part of a complex one, which we haven't tested and which can change fast with the wavelength. The mean index doesn't rise from 656 nm to 486, where it is 2.60 and 2.19, so it has no Abbe number.", "Sunlight (AM1.5G) offers 17.6 mA/cm² above the band gap of 1.88 eV, of which a film 500 nm thick on a mirror, with no reflection at its front, absorbs 16.7. With only the radiative loss of a perfect absorber with that gap, a film's efficiency would be 24.1%. That is as uncertain as the absorption near the edge.", "The shift exceeds the gap that it corrects, so the strength of the absorption near the edge is uncertain. Where that absorption is strong, the index is uncertain too, even at long wavelengths. In a magnet one shift for all transitions is crude, and those within an ion's own shell, which colour many such crystals, are missing.", "The remaining notes are on the crystal's structure and ground state.", "The magnetic order is undecided, since the lowest states are too close to rank with confidence.", "The gap depends on the order: in r²SCAN+U and on the same k-points, another state, with opposed spins and no net moment, has a gap that is 0.37 eV wider.", "In our tests on oxides of tetravalent or pentavalent Cr, so narrow a gap in r²SCAN with a U was typically a quarter of HSE06's. So it may be several times too narrow, though the only one that we could set against measurement was too wide."]}, "run_times": {"this_property": ["HSE06 single point with band energies (12 atoms, 48 k-points, bands at 6 k-points, spin-polarised): 25 s on 16 vCPUs (AMD EPYC).", "r²SCAN+U single point with independent-particle optics, 2 runs (12 atoms, 288 k-points, spin-polarised): 22 s (1 k-point for the optics, 25 empty bands) and 2.1 min (44 empty bands) on 16 vCPUs (AMD EPYC).", "Together these used 46 vCPU-minutes."]}}